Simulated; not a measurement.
{"formula": "PbInCrCl6", "space_group": "P312", "property": "refractive index and optical absorption", "method": {"name": "r²SCAN+U+rVV10 by independent particles, moved to HSE06's gap, without excitons, local fields, phonons or spin–orbit coupling", "program": "dft", "known_error": "We have no test on magnets, and in our tests on 54 other crystals with direct gaps over 1.2 eV, it missed the refractive index measured below the gap by 3% on average."}, "notes": ["In a magnet one shift for all transitions is crude, and those within an ion's own shell, which colour many such crystals, are missing. If p, d or f levels of Pb form a band edge, spin–orbit coupling mixes them, which can brighten a weak or forbidden transition, though not one that parity forbids.", "The onsets share the error of HSE06's gap. In our tests on 44 magnetic insulators of 3d metals, HSE06 missed the measured gap, mostly an edge of absorption, by 0.7 eV on average, and was usually too wide.", "The remaining notes are on the crystal's structure and ground state.", "In our tests on five chlorides and bromides, the gap in r²SCAN with a U was up to 1.5 eV too narrow.", "r²SCAN+U+rVV10 can choose the wrong magnetic order, or give one to a crystal that really has none."], "caution": "Some of these results are doubtful; see the notes after them.", "structure": {"cell": {"a": 6.935, "c": 6.287}, "sites": [["Pb", "1a", 0, 0, 0], ["In", "1d", "1/3", "2/3", 0.5], ["Cr", "1e", "2/3", "1/3", 0], ["Cl", "6l", 0.3883, 0.0588, 0.7776]], "relaxed_in": "r²SCAN+U+rVV10 (U = 1 eV on Cr)", "starting_structure": "a calculated one from the Alexandria database"}, "values": {"refractive_index_at_long_wavelengths": 2.06, "electronic_permittivity": 4.25, "refractive_index_at_589_nm": 2.27, "birefringence_at_long_wavelengths": 0.036, "birefringence_at_589_nm": 0.009, "abbe_number": null, "onset_of_direct_absorption_at_1_per_μm_eV": 2.46, "onset_above_band_gap_eV": 0.15, "onset_of_direct_absorption_at_10_per_μm_eV": 2.52, "direct_absorption_at_589_nm_per_μm": 0, "efficiency_of_an_ideal_solar_cell_0.5_μm_thick_by_direct_absorption_percent": 11.3}, "ground_state": {"method": "r²SCAN+U+rVV10", "program": "dft", "energy_above_hull_meV_per_atom": 84, "magnetic_order": "antiferromagnetic"}, "notes_on_the_results": {"notes": ["Every transition is moved up by 0.78 eV, which makes the least direct gap 2.46 eV, as in HSE06. The band gap in HSE06 is 2.30 eV, and without phonons nothing is absorbed between the two.", "The transition across r²SCAN+U+rVV10's least direct gap is weak: its Kane energy 2|p|²/m is 0.31 eV, as a mean over polarisations (0.46 across c and 0.01 along c). No transition at that point up to 3.0 eV higher has a mean Kane energy of 1 eV. But absorption is strong just above that gap, so the transition across the least direct gap doesn't describe the edge.", "The polarisations' onsets lie close together: their spread, from where one reaches 1 per μm to where all do, is 0.01 eV.", "Up to 9 eV, the mean ε₂, smoothed by 0.1 eV, has 5 peaks, of which the lowest in energy and the most prominent are 3.5 at 2.7 eV, 2.6 at 4.1 eV, 7.9 at 6.3 eV and 4.4 at 7.5 eV.", "The mean index rises by 0.6469 from 656 to 486 nm, for an Abbe number of 2.0, which doesn't count, since the crystal absorbs at or near those wavelengths.", "Sunlight (AM1.5G) offers 8.9 mA/cm² above the band gap of 2.30 eV, of which a film 500 nm thick on a mirror, with no reflection at its front, absorbs 6.2 by direct transitions. With only the radiative loss of a perfect absorber with that gap, a film's efficiency would be 11.3%.", "The order of its spins splits polarisations that the given structure makes alike, so the spread of the onsets is unsure, and the birefringence may owe something to that order."]}, "run_times": {"this_property": ["HSE06 single point with band energies (18 atoms, 18 k-points, bands at 7 k-points, spin-polarised): 2.8 min on 16 vCPUs (Intel Xeon).", "r²SCAN+U+rVV10 single point with independent-particle optics (18 atoms, 96 k-points, 186 bands, k·p interpolation between the k-points, spin-polarised): 3.9 min on 16 vCPUs (Intel Xeon).", "r²SCAN+U+rVV10 single point with independent-particle optics (18 atoms, 96 k-points, 1 k-point for the optics, 44 empty bands, spin-polarised): 1.9 min on 16 vCPUs (Intel Xeon).", "Together these used 2.3 vCPU-hours."]}}